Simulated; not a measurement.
{"series": "The Σ3 (44-5)/(-2-27)[1-10] asymmetric tilt boundary in bcc crystals", "what_changes": "the crystal", "about": "These values are gathered from the members' own records, and the series may have further members that aren't given here. A pair of members is compared in the methods that have both. The methods disagree on it if two put it in opposite orders, each by more than any stated margin, and it's otherwise too close to tell if one is within that margin. Signs are counted likewise. A percentage is null where the mean size is within the margin. Agreement between methods doesn't show that they're right.", "quantities": [{"quantity": "the boundary's energy, in J/m²", "methods_and_checks": ["DFT at 0 K in the DFT code, on the lowest form that a search with potentials found, but for any that was set aside. r²SCAN relaxed it, and PBEsol and RPBE are single points, scaled to their own bulk volumes. The parted faces keep the boundary's repeat, with no larger reconstruction, and may keep part of the boundary. This sort missed its lab check, of clean boundaries in metals. The median of three of our higher-energy boundaries stood for a polycrystal. The energies were measured hot, and ours are at 0 K. Works of separation are unchecked."], "members": [{"member": "Mo", "r²SCAN": 0.95, "PBEsol": 0.897, "RPBE": 0.832}, {"member": "W", "r²SCAN": 1.233, "PBEsol": 1.143, "RPBE": 1.072}], "agreement": {"margin": 0.02, "all methods": {"on_each_member's_sign": {"agree": 2, "disagree": 0}, "on_each_pair's_order": {"agree": 1, "disagree": 0}}, "PBEsol against r²SCAN": {"on_each_member's_sign": {"agree": 2, "disagree": 0}, "on_each_pair's_order": {"agree": 1, "disagree": 0}, "mean_difference": -0.0715, "mean_absolute_difference_as_percent_of_the_mean_size": 6.6, "mean_absolute_difference_in_changes_between_members_as_percent_of_their_mean_size": 13.1}, "RPBE against r²SCAN": {"on_each_member's_sign": {"agree": 2, "disagree": 0}, "on_each_pair's_order": {"agree": 1, "disagree": 0}, "mean_difference": -0.14, "mean_absolute_difference_as_percent_of_the_mean_size": 12.8, "mean_absolute_difference_in_changes_between_members_as_percent_of_their_mean_size": 15.2}}}, {"quantity": "the work of separation, in J/m²", "methods_and_checks": ["DFT at 0 K in the DFT code, on the lowest form that a search with potentials found, but for any that was set aside. r²SCAN relaxed it, and PBEsol and RPBE are single points, scaled to their own bulk volumes. The parted faces keep the boundary's repeat, with no larger reconstruction, and may keep part of the boundary. This sort missed its lab check, of clean boundaries in metals. The median of three of our higher-energy boundaries stood for a polycrystal. The energies were measured hot, and ours are at 0 K. Works of separation are unchecked."], "members": [{"member": "Mo", "r²SCAN": 5.64, "PBEsol": 5.94, "RPBE": 4.91}, {"member": "W", "r²SCAN": 6.67, "PBEsol": 6.85, "RPBE": 5.85}], "agreement": {"margin": 0.04, "all methods": {"on_each_member's_sign": {"agree": 2, "disagree": 0}, "on_each_pair's_order": {"agree": 1, "disagree": 0}}, "PBEsol against r²SCAN": {"on_each_member's_sign": {"agree": 2, "disagree": 0}, "on_each_pair's_order": {"agree": 1, "disagree": 0}, "mean_difference": 0.24, "mean_absolute_difference_as_percent_of_the_mean_size": 3.9, "mean_absolute_difference_in_changes_between_members_as_percent_of_their_mean_size": 11.7}, "RPBE against r²SCAN": {"on_each_member's_sign": {"agree": 2, "disagree": 0}, "on_each_pair's_order": {"agree": 1, "disagree": 0}, "mean_difference": -0.775, "mean_absolute_difference_as_percent_of_the_mean_size": 12.6, "mean_absolute_difference_in_changes_between_members_as_percent_of_their_mean_size": 8.7}}}, {"quantity": "the excess volume, in Å³/Å²", "methods_and_checks": ["DFT at 0 K in the DFT code, on the lowest form that a search with potentials found, but for any that was set aside. r²SCAN relaxed it, and PBEsol and RPBE are single points, scaled to their own bulk volumes. The parted faces keep the boundary's repeat, with no larger reconstruction, and may keep part of the boundary. This sort missed its lab check, of clean boundaries in metals. The median of three of our higher-energy boundaries stood for a polycrystal. The energies were measured hot, and ours are at 0 K. Works of separation are unchecked."], "members": [{"member": "Mo", "r²SCAN": 0.09}, {"member": "W", "r²SCAN": 0.12}]}]}